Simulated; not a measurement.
{"formula": "MgHfCoIr", "space_group": "F-43m", "property": "magnetic ground state among collinear orders", "method": {"name": "r²SCAN", "program": "dft", "known_error": "On metals of V to Ni other than oxides and halides in our tests, it told rightly whether a magnet has a net moment or is an antiferromagnet in 82 of 96, made strong magnets' net moments 14% too large on average, and gave moments to 13 of 22 that have no magnetic order. Its competing phases and elements may have used any of our builds. Put on one zero, their energies agreed within 0.13 meV per atom in nine of ten, but about one magnetic run in fifty ended in another state."}, "notes": ["The moments are spins alone, and a site's is that within a sphere whose radius is about 0.4 of its atom's shortest bond.", "The values with spin–orbit coupling rest on a further run, with no atom moved and the spins started along c. All the others leave it out.", "r²SCAN puts the magnetic metals Cr, Fe and Co too low in energy beside many of their compounds, so one that has been made can seem unstable, most of all where that element is among its competing phases.", "Plain r²SCAN's moments in the antiferromagnetic metals that we tested were about right where the measured ones are large, but 1 to 2 μB too high where those are about 2 μB or less. Plain r²SCAN also gives moments, small or large, to many metals that have no magnetic order."], "caution": "Some of these results are doubtful; see the notes after them.", "values": {"magnetic_order": "antiferromagnetic", "kind_of_order_is_decided_in_this_method": true, "net_moment_μB_per_formula_unit": 0.0, "site_moments_μB": {"Co": [1.22, -1.22], "Ir": [0.11, -0.11]}, "with_spin_orbit": {"sizes_of_spin_moments_μB": {"Co": 1.24}}, "without_it_on_the_same_k_points": {"sizes_of_spin_moments_μB": {"Co": 1.24}}, "list_of_orders": [{"order": "spins opposed in 2/3 of the Co–Co pairs at 4.44 Å and 1/3 at 6.27 Å", "energy_meV_per_magnetic_atom": -44}, {"order": "the ground state's order (spins opposed in 2/3 of the Co–Co pairs at 4.44 Å and none at 6.27 Å)", "energy_meV_per_magnetic_atom": -42}, {"order": "spins opposed in half of the Co–Co pairs at 4.44 Å and all at 6.27 Å", "energy_meV_per_magnetic_atom": -2.4}, {"order": "parallel spins on Co", "energy_meV_per_magnetic_atom": 0}]}, "structure": {"cell": {"a": 6.276}, "sites": [["Mg", "4a", 0, 0, 0], ["Hf", "4b", 0.5, 0.5, 0.5], ["Co", "4c", 0.25, 0.25, 0.25], ["Ir", "4d", 0.75, 0.75, 0.75]], "relaxed_in": "r²SCAN", "starting_structure": "a calculated one from the Alexandria database"}, "ground_state": {"method": "r²SCAN", "program": "dft", "energy_above_hull_meV_per_atom": 17}, "notes_on_the_results": {"notes": ["By their coarse meshes of k-points, the list's energies can be several meV off.", "Spins are opposed in 2/3 of the Co–Co pairs at 4.44 Å and in none at 6.28 Å. The spins form alternating (100) layers, 3.1 Å apart.", "This is the lowest state found from five collinear starts. The list's distances and energies, per Co, are from rougher runs with fewer k-points, on the structure relaxed from parallel spins. With the two compared states relaxed and with the full k-points, this state lies 42 meV per Co below the state whose large Co spins are parallel. The order that is lowest in the list ends 0.2 meV per Co above this one. The list leaves out the state without moments, which lies at +76.", "By our own fit to the orders' energies, the Co–Co pairs at 4.44 Å favour opposed spins, yet this order has 1/3 of them parallel. So a non-collinear order, which this search leaves out, may be lower.", "In its magnetic order, a distortion strains the crystal by up to 0.6%, which is averaged out in the structure that is given."]}}